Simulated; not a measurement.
{"formula": "La2NiB10", "space_group": "Pbam", "property": "relaxed structure and formation energy", "method": {"name": "r²SCAN", "program": "dft", "known_error": "On alloys and other crystals with few anions or none in our tests, it missed measured formation enthalpies by 0.05 eV per atom and volumes by 1.5% on average. Its competing phases and elements may have used any of our builds. Put on one zero, their energies agreed within 0.13 meV per atom in nine of ten, but about one magnetic run in fifty ended in another state."}, "notes": ["A learned potential took the relaxation's first steps, and DFT finished it. No distortion of lower symmetry was looked for, except any that an order of spins or orbitals brings, so the crystal may be unstable against one.", "The hull is built from a list of measured and predicted phases of these elements, in the same method. Most of those were relaxed by a learned potential and then loosely by DFT, which in a few left the potential's cell as it was.", "In our tests the cohesive energies of 22 transition metals missed by 0.4 eV per atom on average, and a compound carries its elements' errors in proportion.", "The states at the Fermi level are averaged over about 0.1 eV.", "A label such as B1 counts that element's sites, in the structure's order.", "The formation energy is relative to double hcp La, ferromagnetic fcc Ni and α-rhombohedral B.", "Our list of phases has no other structure of this formula, so none was compared."], "values": {"formation_energy_eV_per_atom": -0.623, "energy_above_hull_meV_per_atom": 0, "cohesive_energy_eV_per_atom": 6.35, "band_gap_eV": 0.0, "states_at_fermi_level_per_eV_per_atom": 0.17, "unenhanced_sommerfeld_coefficient_mJ_per_K2_per_mol_of_atoms": 0.41, "density_g_per_cm3": 5.45, "volume_Å3_per_atom": 10.43, "magnetic_order": "none", "dimensions_of_bonding": 3, "is_polar": false, "nearest_neighbours_Å": {"B–B": 1.7, "Ni–B": 2.13, "La–B": 2.92}, "neighbours": {"La": "20 B at 2.92 to 3.03 Å, 2 Ni at 3.15 Å and 3 La (1 at 3.77 and 2 at 3.82 Å)", "Ni": "8 B (6 at 2.13 and 2 at 2.17 Å) and 4 La at 3.15 Å", "B1": "4 B (1 at 1.70, 1 at 1.75 and 2 at 1.78 Å), 1 Ni at 2.13 Å and 4 La (2 at 2.94 and 2 at 3.03 Å)", "B2": "4 B (1 at 1.72, 1 at 1.77 and 2 at 1.79 Å), 1 Ni at 2.17 Å and 4 La (2 at 2.94 and 2 at 2.98 Å)", "B3": "5 B (1 at 1.70, 1 at 1.75 and 3 at 1.77 Å) and 4 La (2 at 2.96 and 2 at 2.97 Å)", "B4": "4 B at 1.70 to 1.79 Å, 1 Ni at 2.13 Å and 4 La at 2.92 to 3.03 Å"}, "lowest_mixture_of_other_formulas": [{"formula": "LaB6", "space_group": "Pm-3m", "share_of_atoms": 0.754, "formation_energy_eV_per_atom": -0.628, "structure_is_from": "the Materials Project"}, {"formula": "La2Ni5B4", "space_group": "C2/m", "share_of_atoms": 0.169, "formation_energy_eV_per_atom": -0.482, "structure_is_from": "the Materials Project"}, {"formula": "LaB4", "space_group": "P4/mbm", "share_of_atoms": 0.077, "formation_energy_eV_per_atom": -0.623, "structure_is_from": "the Materials Project"}], "energy_above_that_mixture_meV_per_atom": -21}, "structure": {"cell": {"a": 5.679, "b": 11.301, "c": 4.225}, "sites": [["La", "4g", 0.1903, 0.3633, 0], ["Ni", "2b", 0, 0, 0.5], ["B", "4h", 0.0349, 0.1873, 0.5], ["B", "4h", 0.1269, 0.5417, 0.5], ["B", "4h", 0.1571, 0.6973, 0.5], ["B", "8i", 0.2008, 0.1136, 0.2012]], "relaxed_in": "r²SCAN", "before_relaxation": {"source": "a calculated one from the Alexandria database", "space_group": "Pbam", "cell": {"a": 5.688, "b": 11.312, "c": 4.225}, "sites": [["La", "4g", 0.1911, 0.3634, 0], ["Ni", "2b", 0, 0, 0.5], ["B", "4h", 0.037, 0.1882, 0.5], ["B", "4h", 0.1258, 0.5418, 0.5], ["B", "4h", 0.1552, 0.6973, 0.5], ["B", "8i", 0.2021, 0.1137, 0.2009]]}}, "notes_on_the_results": {"notes": ["The relaxed crystal is itself among the listed phases, one built by analogy with a form of Pr₂NiB₁₀.", "No lower state came from starting with parallel or opposed spins."]}, "run_times": {"relaxation_and_ground_state": ["The learned potential PET-OMat, first guess at the structure, which DFT may not use (26 atoms): 13 s on 4 vCPUs (AMD EPYC).", "r²SCAN single point, 3 runs (26 atoms): from 15 s (120 k-points, light settings) to 19 s (32 k-points, spin-polarised) on 4 vCPUs (AMD EPYC), summing to 50 s.", "r²SCAN single point, 10 runs: from 6 s (26 atoms, 144 k-points, light settings) to 22 s (52 atoms, 72 k-points, spin-polarised, light settings) on 16 vCPUs (AMD EPYC), summing to 2.3 min.", "r²SCAN relaxation (26 atoms, 140 k-points, 5 steps): 9 s on 16 vCPUs (AMD EPYC).", "r²SCAN single point with band energies (26 atoms, 180 k-points, bands at 156 k-points): 15 s on 16 vCPUs (AMD EPYC).", "Together these used 47 vCPU-minutes."]}}